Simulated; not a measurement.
{"series": "Core levels of the products of the adsorption of HfCl4 on amorphous SiO₂", "what_changes": "how the surface is ended", "about": "These values are gathered from the members' own records, and the series may have further members that aren't given here. A pair of members is compared in the methods that have both. The methods disagree on it if two put it in opposite orders, each by more than any stated margin, and it's otherwise too close to tell if one is within that margin. Signs are counted likewise. A percentage is null where the mean size is within the margin. Agreement between methods doesn't show that they're right.", "quantities": [{"quantity": "Hf 4f7/2 binding energy from the clean face's vacuum level, in eV", "methods_and_checks": ["Plane-wave PAW DFT in VASP 6.6.1, as the difference of total energies with and without a core hole, corrected on a surface for the hole's periodic images. Each functional takes the same structure, which r²SCAN+rVV10 in our DFT code relaxed, mostly from a learned potential's proposal. Each element's binding energies are tied to one measured line, so the functionals' agreement on their size shows little, and it's their changes between members that test them. The runs have a frozen core, and on our test molecules r²SCAN's 2p shifts of Al, Si, P and S were on average 6 to 7% larger than all-electron PySCF's, by up to 0.6 eV, and some metals' were off by as large a share or more. A small shift whose initial- and final-state parts nearly cancel can be off by a larger one. A member with unlike atoms of an element gives the sort that its note names. Unless the quantity names an element, that atom can be of another element from one member to the next, as the one that binds comes first. Outside metals each face has its own zero, its vacuum level, so a change of binding energy between faces includes that of their potentials, and spectra wouldn't show it as it stands. Members can differ in their site and coverage, and their own records have the known errors."], "members": [{"member": "amorphous SiO₂ with 4.1 Si–CH₃ per nm²", "note": "4f7/2 of Hf in Cl3Hf, bonded to 3 Cl, and to O of the surface; its sort is unchecked against measurements", "r²SCAN": 22.76, "HSE06": 22.77, "PBEsol": 22.36}, {"member": "dried amorphous SiO₂, with strained, exposed Si and 1.4 free OH per nm²", "note": "4f7/2 of Hf in Cl3Hf, bonded to 3 Cl, and to O of the surface; its sort is unchecked against measurements", "r²SCAN": 23.38, "HSE06": 23.4, "PBEsol": 22.99}], "agreement": {"margin": 0.1, "all methods": {"on_each_member's_sign": {"agree": 2, "disagree": 0}, "on_each_pair's_order": {"agree": 1, "disagree": 0}}, "HSE06 against r²SCAN": {"on_each_member's_sign": {"agree": 2, "disagree": 0}, "on_each_pair's_order": {"agree": 1, "disagree": 0}, "mean_difference": 0.015, "mean_absolute_difference_as_percent_of_the_mean_size": 0.1, "mean_absolute_difference_in_changes_between_members_as_percent_of_their_mean_size": 1.6}, "PBEsol against r²SCAN": {"on_each_member's_sign": {"agree": 2, "disagree": 0}, "on_each_pair's_order": {"agree": 1, "disagree": 0}, "mean_difference": -0.395, "mean_absolute_difference_as_percent_of_the_mean_size": 1.7, "mean_absolute_difference_in_changes_between_members_as_percent_of_their_mean_size": 1.6}}}, {"quantity": "shift from free HfCl4's Hf bonded to 4 Cl, in eV", "methods_and_checks": ["Plane-wave PAW DFT in VASP 6.6.1, as the difference of total energies with and without a core hole, corrected on a surface for the hole's periodic images. Each functional takes the same structure, which r²SCAN+rVV10 in our DFT code relaxed, mostly from a learned potential's proposal. Each element's binding energies are tied to one measured line, so the functionals' agreement on their size shows little, and it's their changes between members that test them. The runs have a frozen core, and on our test molecules r²SCAN's 2p shifts of Al, Si, P and S were on average 6 to 7% larger than all-electron PySCF's, by up to 0.6 eV, and some metals' were off by as large a share or more. A small shift whose initial- and final-state parts nearly cancel can be off by a larger one. A member with unlike atoms of an element gives the sort that its note names. Unless the quantity names an element, that atom can be of another element from one member to the next, as the one that binds comes first. Outside metals each face has its own zero, its vacuum level, so a change of binding energy between faces includes that of their potentials, and spectra wouldn't show it as it stands. Members can differ in their site and coverage, and their own records have the known errors."], "members": [{"member": "amorphous SiO₂ with 4.1 Si–CH₃ per nm²", "note": "4f7/2 of Hf in Cl3Hf, bonded to 3 Cl, and to O of the surface; counted from free HfCl4's Hf bonded to 4 Cl; its sort is unchecked against measurements", "r²SCAN": -1.51, "HSE06": -1.5, "PBEsol": -1.53}, {"member": "dried amorphous SiO₂, with strained, exposed Si and 1.4 free OH per nm²", "note": "4f7/2 of Hf in Cl3Hf, bonded to 3 Cl, and to O of the surface; counted from free HfCl4's Hf bonded to 4 Cl; its sort is unchecked against measurements", "r²SCAN": -0.89, "HSE06": -0.87, "PBEsol": -0.9}], "agreement": {"margin": 0.1, "all methods": {"on_each_member's_sign": {"agree": 2, "disagree": 0}, "on_each_pair's_order": {"agree": 1, "disagree": 0}}, "HSE06 against r²SCAN": {"on_each_member's_sign": {"agree": 2, "disagree": 0}, "on_each_pair's_order": {"agree": 1, "disagree": 0}, "mean_difference": 0.015, "mean_absolute_difference_as_percent_of_the_mean_size": 1.3, "mean_absolute_difference_in_changes_between_members_as_percent_of_their_mean_size": 1.6}, "PBEsol against r²SCAN": {"on_each_member's_sign": {"agree": 2, "disagree": 0}, "on_each_pair's_order": {"agree": 1, "disagree": 0}, "mean_difference": -0.015, "mean_absolute_difference_as_percent_of_the_mean_size": 1.3, "mean_absolute_difference_in_changes_between_members_as_percent_of_their_mean_size": 1.6}}}, {"quantity": "Cl 2p3/2 binding energy from the clean face's vacuum level, in eV", "methods_and_checks": ["Plane-wave PAW DFT in VASP 6.6.1, as the difference of total energies with and without a core hole, corrected on a surface for the hole's periodic images. Each functional takes the same structure, which r²SCAN+rVV10 in our DFT code relaxed, mostly from a learned potential's proposal. Each element's binding energies are tied to one measured line, so the functionals' agreement on their size shows little, and it's their changes between members that test them. The runs have a frozen core, and on our test molecules r²SCAN's 2p shifts of Al, Si, P and S were on average 6 to 7% larger than all-electron PySCF's, by up to 0.6 eV, and some metals' were off by as large a share or more. A small shift whose initial- and final-state parts nearly cancel can be off by a larger one. A member with unlike atoms of an element gives the sort that its note names. Unless the quantity names an element, that atom can be of another element from one member to the next, as the one that binds comes first. Outside metals each face has its own zero, its vacuum level, so a change of binding energy between faces includes that of their potentials, and spectra wouldn't show it as it stands. Members can differ in their site and coverage, and their own records have the known errors."], "members": [{"member": "amorphous SiO₂ with 4.1 Si–CH₃ per nm²", "note": "2p3/2 of Cl, bonded to Si of the surface; its sort is unchecked against measurements", "r²SCAN": 204.7, "HSE06": 204.69, "PBEsol": 204.65}, {"member": "dried amorphous SiO₂, with strained, exposed Si and 1.4 free OH per nm²", "note": "2p3/2 of Cl, bonded to Si of the surface; its sort is unchecked against measurements", "r²SCAN": 206.0, "HSE06": 206.02, "PBEsol": 205.96}], "agreement": {"margin": 0.1, "all methods": {"on_each_member's_sign": {"agree": 2, "disagree": 0}, "on_each_pair's_order": {"agree": 1, "disagree": 0}}, "HSE06 against r²SCAN": {"on_each_member's_sign": {"agree": 2, "disagree": 0}, "on_each_pair's_order": {"agree": 1, "disagree": 0}, "mean_difference": 0.005, "mean_absolute_difference_as_percent_of_the_mean_size": 0.0, "mean_absolute_difference_in_changes_between_members_as_percent_of_their_mean_size": 2.3}, "PBEsol against r²SCAN": {"on_each_member's_sign": {"agree": 2, "disagree": 0}, "on_each_pair's_order": {"agree": 1, "disagree": 0}, "mean_difference": -0.045, "mean_absolute_difference_as_percent_of_the_mean_size": 0.0, "mean_absolute_difference_in_changes_between_members_as_percent_of_their_mean_size": 0.8}}}, {"quantity": "shift from free HfCl4's Cl bonded to Hf, in eV", "methods_and_checks": ["Plane-wave PAW DFT in VASP 6.6.1, as the difference of total energies with and without a core hole, corrected on a surface for the hole's periodic images. Each functional takes the same structure, which r²SCAN+rVV10 in our DFT code relaxed, mostly from a learned potential's proposal. Each element's binding energies are tied to one measured line, so the functionals' agreement on their size shows little, and it's their changes between members that test them. The runs have a frozen core, and on our test molecules r²SCAN's 2p shifts of Al, Si, P and S were on average 6 to 7% larger than all-electron PySCF's, by up to 0.6 eV, and some metals' were off by as large a share or more. A small shift whose initial- and final-state parts nearly cancel can be off by a larger one. A member with unlike atoms of an element gives the sort that its note names. Unless the quantity names an element, that atom can be of another element from one member to the next, as the one that binds comes first. Outside metals each face has its own zero, its vacuum level, so a change of binding energy between faces includes that of their potentials, and spectra wouldn't show it as it stands. Members can differ in their site and coverage, and their own records have the known errors."], "members": [{"member": "amorphous SiO₂ with 4.1 Si–CH₃ per nm²", "note": "2p3/2 of Cl, bonded to Si of the surface; counted from free HfCl4's Cl bonded to Hf; its sort is unchecked against measurements", "r²SCAN": -1.42, "HSE06": -1.46, "PBEsol": -1.49}, {"member": "dried amorphous SiO₂, with strained, exposed Si and 1.4 free OH per nm²", "note": "2p3/2 of Cl, bonded to Si of the surface; counted from free HfCl4's Cl bonded to Hf; its sort is unchecked against measurements", "r²SCAN": -0.13, "HSE06": -0.13, "PBEsol": -0.17}], "agreement": {"margin": 0.1, "all methods": {"on_each_member's_sign": {"agree": 2, "disagree": 0}, "on_each_pair's_order": {"agree": 1, "disagree": 0}}, "HSE06 against r²SCAN": {"on_each_member's_sign": {"agree": 2, "disagree": 0}, "on_each_pair's_order": {"agree": 1, "disagree": 0}, "mean_difference": -0.02, "mean_absolute_difference_as_percent_of_the_mean_size": 2.6, "mean_absolute_difference_in_changes_between_members_as_percent_of_their_mean_size": 3.1}, "PBEsol against r²SCAN": {"on_each_member's_sign": {"agree": 2, "disagree": 0}, "on_each_pair's_order": {"agree": 1, "disagree": 0}, "mean_difference": -0.055, "mean_absolute_difference_as_percent_of_the_mean_size": 7.1, "mean_absolute_difference_in_changes_between_members_as_percent_of_their_mean_size": 2.3}}}, {"quantity": "shift from the substrate's own line, of a surface atom that the species has changed, in eV", "methods_and_checks": ["Plane-wave PAW DFT in VASP 6.6.1, as the difference of total energies with and without a core hole, corrected on a surface for the hole's periodic images. Each functional takes the same structure, which r²SCAN+rVV10 in our DFT code relaxed, mostly from a learned potential's proposal. Each element's binding energies are tied to one measured line, so the functionals' agreement on their size shows little, and it's their changes between members that test them. The runs have a frozen core, and on our test molecules r²SCAN's 2p shifts of Al, Si, P and S were on average 6 to 7% larger than all-electron PySCF's, by up to 0.6 eV, and some metals' were off by as large a share or more. A small shift whose initial- and final-state parts nearly cancel can be off by a larger one. A member with unlike atoms of an element gives the sort that its note names. Unless the quantity names an element, that atom can be of another element from one member to the next, as the one that binds comes first. Outside metals each face has its own zero, its vacuum level, so a change of binding energy between faces includes that of their potentials, and spectra wouldn't show it as it stands. Members can differ in their site and coverage, and their own records have the known errors."], "members": [{"member": "amorphous SiO₂ with 4.1 Si–CH₃ per nm²", "note": "2p3/2 of surface Si bonded to 2 O and C, and to Cl of the species; its sort is unchecked against measurements", "r²SCAN": -0.49, "HSE06": -0.46, "PBEsol": -0.45}, {"member": "dried amorphous SiO₂, with strained, exposed Si and 1.4 free OH per nm²", "note": "2p3/2 of surface Si bonded to 3 O, and to Cl of the species; its sort is unchecked against measurements", "r²SCAN": 0.36, "HSE06": 0.38, "PBEsol": 0.35}], "agreement": {"margin": 0.1, "all methods": {"on_each_member's_sign": {"agree": 2, "disagree": 0}, "on_each_pair's_order": {"agree": 1, "disagree": 0}}, "HSE06 against r²SCAN": {"on_each_member's_sign": {"agree": 2, "disagree": 0}, "on_each_pair's_order": {"agree": 1, "disagree": 0}, "mean_difference": 0.025, "mean_absolute_difference_as_percent_of_the_mean_size": 5.9, "mean_absolute_difference_in_changes_between_members_as_percent_of_their_mean_size": 1.2}, "PBEsol against r²SCAN": {"on_each_member's_sign": {"agree": 2, "disagree": 0}, "on_each_pair's_order": {"agree": 1, "disagree": 0}, "mean_difference": 0.015, "mean_absolute_difference_as_percent_of_the_mean_size": 5.9, "mean_absolute_difference_in_changes_between_members_as_percent_of_their_mean_size": 5.9}}}]}